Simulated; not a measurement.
{"kind": "a ferroelectric domain wall in a random alloy", "material": "Al₀.₅₀₀Zn₀.₂₅₀Hf₀.₂₅₀N", "phase": "wurtzite (P6₃mc), whose non-polar parent has flat hexagonal layers. That phase is assumed, and needn't be the stable one, nor switch in practice", "condition": "on its own relaxed lattice", "wall": "180° wall on (10-10), the zigzag inversion boundary IDB*", "method": "Plane-wave PAW DFT at 0 K, with no applied field and no zero-point energy, in our DFT code, whose builds are named with the runs below. The main method is r²SCAN+rVV10, on whose forces the structures were relaxed. The periodic cell has 216 sites and two walls, and is 26 Å long. It holds one random arrangement (number 1), with the guests spread evenly over the planes, and its lattice is the single domain's, relaxed in the host's shape. The wall's energy is the mean of four walls, from two cells in which the domains have changed places, so that the alloy's local preference for either domain cancels. One wall was then put at four places, 2.8 Å apart, which climbing elastic bands join, with the wall held flat, so that all the rows of atoms in one plane reverse together. A wall that moves row by row meets lower barriers. The learned potential PET-MAD proposed starts and steps. It relaxed 6 shaken copies of each single domain, 11 of each place of the wall and several starting paths for each band, and DFT tried the lowest. A copy of a single domain in which a row had reversed wasn't counted, though in a rich alloy one can be lower. The values in r²SCAN, PBEsol, LDA and HSE06 are single points on the main method's structures, stretched as each one's lattice of the pure host is, which tend to agree better than separate relaxations would. In a rich alloy the pure host's stretch leaves the other methods under stress. VASP 6.6.1 repeated the main method's points, with its own PAW potentials at 600 eV. Our DFT code's energies are on a shifted 2×2×1 k-mesh, at a cutoff of 540 eV (510 in HSE06). Its search for lower electronic states was on for each of those points, which were closed shells, without spin.", "numerical_checks": "One arrangement in a small cell is only a sample. Along one series of AlScN the wall's energy strayed from a smooth trend by up to about 20%. Barriers hold only for the cell that is named, since in AlN eight lone defects' effects on one changed by 100% of their mean size, on average, in a cell of twice the area.", "series": ["The 180° wall on (10-10), the zigzag inversion boundary IDB*, in AlN alloyed with Zn and Hf in the ratio 1:1, in arrangement 1, changing the share of its Al that is replaced", "The 180° wall on (10-10), the zigzag inversion boundary IDB*, in AlN with about 50% of its Al replaced, in arrangement 1, changing the guests"], "lab_check": "No measured barrier or binding energy was found, nor any directly measured wall energy, so those are unchecked. The main method met five of six marks on walls' structure and gap, which were set beforehand. At GaN's (10-10) wall one domain's Ga layers lie 7.5 pm along c from the other's N layers, against a measured 8 ± 1 (7% less), and the wall expands by 4.7 pm, against 0 ± 4, which is the miss (1.7% of the planes' spacing; Labat et al., doi:10.1021/acsnano.5b03857). That plane is lower than (11-20), as is seen. The gap there is unchanged within 0.4%, where luminescence suggests a fall of 0.55% (arXiv:1607.04036). That met its mark only barely, so small changes of a gap shouldn't be trusted. In GaN with 31% Sc, the steps between facing columns are 2% larger for the metals, and 15% smaller for N, than those imaged in a film that its authors modelled at that share (arXiv:2312.08645).", "wall_energy_mJ_per_m2": {"r²SCAN+rVV10": 176, "r²SCAN": 167, "PBEsol": 164, "LDA": 174, "HSE06": 160, "r²SCAN+rVV10 in VASP": 175}, "mean_barrier_of_the_three_steps_in_both_directions_mJ_per_m2": {"r²SCAN+rVV10": 270, "r²SCAN": 269, "PBEsol": 240, "LDA": 253, "HSE06": 265, "r²SCAN+rVV10 in VASP": 273}, "agreement": "The methods agree on the sign of the wall's energy, and span 9% of the largest value. The methods agree on the sign of the mean barrier to one step of the wall, and span 11% of the largest value.", "frame": "The wall lies in the xy plane, with the domain A above it and B below, and a step moves it upwards, so that B grows. From the non-polar parent, A's cations are shifted against its anions towards +x, and B's towards −x, and at a 90° wall both towards +z as well. A row is a line of atoms along x.", "steps": [{"band": 1, "cations_in_the_rows_that_reverse": {"Zn": 3, "Al": 6, "Hf": 3}, "barrier_upwards_and_downwards_eV": {"r²SCAN+rVV10": [1.53, 1.497], "r²SCAN": [1.555, 1.501], "PBEsol": [1.378, 1.315], "LDA": [1.417, 1.357], "HSE06": [1.523, 1.478], "r²SCAN+rVV10 in VASP": [1.527, 1.506]}}, {"band": 2, "cations_in_the_rows_that_reverse": {"Al": 6, "Zn": 3, "Hf": 3}, "barrier_upwards_and_downwards_eV": {"r²SCAN+rVV10": [1.785, 1.777], "r²SCAN": [1.768, 1.773], "PBEsol": [1.602, 1.587], "LDA": [1.67, 1.65], "HSE06": [1.734, 1.761], "r²SCAN+rVV10 in VASP": [1.811, 1.802]}}, {"band": 3, "cations_in_the_rows_that_reverse": {"Al": 6, "Zn": 3, "Hf": 3}, "barrier_upwards_and_downwards_eV": {"r²SCAN+rVV10": [1.519, 1.975], "r²SCAN": [1.52, 1.957], "PBEsol": [1.335, 1.778], "LDA": [1.396, 1.852], "HSE06": [1.482, 1.909], "r²SCAN+rVV10 in VASP": [1.537, 2.003]}}], "in_r²SCAN+rVV10": {"lattice_Å": {"a": 3.272, "c": 5.073}, "shift_between_the_domains_as_a_share_of_the_pure_host's": 0.936, "wall's_area_in_the_cell_Å2": 99.6, "pure_host's_wall_energy_mJ_per_m2": 257, "bonds_and_charges": {"about": "An ion's neighbours are the counter-ions within 1.27 times the mean of its three shortest bonds.", "in_a_single_domain": {"Al": {"ions_by_number_of_neighbours": {"4": 54}, "shortest_mean_longest_bond_Å": [1.788, 1.908, 2.029], "least_and_most_Bader_charge": [2.48, 2.5]}, "N": {"least_and_most_Bader_charge": [-2.49, -1.62]}, "Zn": {"ions_by_number_of_neighbours": {"4": 27}, "shortest_mean_longest_bond_Å": [1.931, 2.052, 2.313], "least_and_most_Bader_charge": [1.06, 1.11]}, "Hf": {"ions_by_number_of_neighbours": {"4": 25, "5": 2}, "shortest_mean_longest_bond_Å": [1.928, 2.056, 2.404], "least_and_most_Bader_charge": [2.28, 2.39]}}, "within_2.9_Å_of_the_walls": {"Al": {"ions_by_number_of_neighbours": {"4": 24}, "shortest_mean_longest_bond_Å": [1.795, 1.907, 2.059], "least_and_most_Bader_charge": [2.49, 2.5]}, "N": {"least_and_most_Bader_charge": [-2.48, -1.68]}, "Zn": {"ions_by_number_of_neighbours": {"3": 1, "4": 11}, "shortest_mean_longest_bond_Å": [1.899, 2.044, 2.243], "least_and_most_Bader_charge": [1.06, 1.12]}, "Hf": {"ions_by_number_of_neighbours": {"4": 10, "5": 2}, "shortest_mean_longest_bond_Å": [1.954, 2.067, 2.532], "least_and_most_Bader_charge": [2.31, 2.39]}}}}, "gap_on_the_k-mesh,_which_misses_Γ,_in_a_single_domain_and_with_the_walls_eV": {"r²SCAN+rVV10": [2.29, 2.0], "HSE06": [3.1, 2.84]}, "structure_in_r²SCAN+rVV10": {"about": "The atoms within 2.9 Å of the plane where the domains were joined, in Å.", "cell": [[10.146, 0.0, 0.0], [0.0, 9.817, 0.0], [-0.019, 1.634, 25.604]], "atoms": ["Zn -0.239 6.401 -1.986", "N 2.889 6.603 -1.877", "Al -0.212 -0.032 -1.910", "N 2.639 -0.223 -1.980", "Hf -0.290 3.283 -1.900", "N 2.832 3.298 -2.051", "Al 4.746 6.508 -1.895", "N 7.805 6.351 -1.963", "Zn 4.715 -0.115 -1.901", "N 7.971 0.099 -1.797", "Al 4.724 3.310 -1.863", "N 7.759 3.223 -1.894", "Al 2.113 8.042 -1.073", "N 0.068 8.205 -0.894", "Hf 2.440 1.581 -1.010", "N 0.357 1.532 -1.100", "Zn 2.306 4.961 -0.941", "N 0.144 4.858 -0.812", "Hf 7.685 8.081 -0.933", "N 5.537 8.038 -1.029", "Al 7.163 1.639 -0.926", "N 5.240 1.681 -1.061", "Al 7.210 4.821 -1.026", "N 5.297 4.885 -0.998", "Al 0.366 8.093 0.975", "N 2.352 8.044 0.859", "Zn 0.251 1.718 0.987", "N 2.320 1.688 0.998", "Al 0.438 4.849 1.024", "N 2.279 4.947 1.073", "Hf 5.224 8.167 0.942", "N 7.354 8.250 1.160", "Zn 5.321 1.752 0.957", "N 7.557 1.583 0.929", "Al 5.335 4.776 0.930", "N 7.305 4.749 0.875", "Hf 2.544 9.830 1.979", "N -0.085 9.644 2.010", "Zn 2.921 3.329 2.012", "N -0.306 3.378 1.939", "Al 2.855 6.453 1.861", "N -0.232 6.519 1.771", "Al 8.143 9.918 1.889", "N 4.622 9.869 1.868", "Al 7.958 3.191 1.872", "N 4.880 3.337 1.905", "Hf 7.930 6.379 1.898", "N 4.861 6.398 1.895"]}, "run_times": ["r²SCAN+rVV10 relaxation of the unit cell in our DFT code, with starts or steps proposed by the learned potential PET-MAD, and its Berry phases (4 atoms): 26 s on 8 vCPUs (AMD EPYC).", "r²SCAN+rVV10 relaxations and elastic bands of a clean wall in our DFT code, with starts or steps proposed by the learned potential PET-MAD (36 atoms): 259 s on 8 vCPUs (AMD EPYC).", "r²SCAN+rVV10 single points in our DFT code, with a search for lower electronic states (36 atoms): 39 s on 8 vCPUs (AMD EPYC).", "r²SCAN+rVV10 relaxations of the alloy's two single domains, in our DFT code, with starts or steps proposed by the learned potential PET-MAD (216 atoms): 612 s on 16 vCPUs (Intel Xeon).", "r²SCAN+rVV10 relaxations of the alloy with the wall at one place, in our DFT code, with starts or steps proposed by the learned potential PET-MAD, 5 runs (216 atoms): 327 to 400 s each on 16 vCPUs (AMD EPYC, Intel Xeon).", "r²SCAN+rVV10 elastic bands of one step of the wall, in our DFT code, with starts or steps proposed by the learned potential PET-MAD, 3 runs (216 atoms): 1,639 to 2,386 s each on 16 vCPUs (AMD EPYC, Intel Xeon).", "r²SCAN+rVV10 single points in our DFT code, with a search for lower electronic states (216 atoms): 1,663 s on 16 vCPUs (AMD EPYC).", "r²SCAN relaxation of the unit cell in our DFT code, with starts or steps proposed by the learned potential PET-MAD, and its Berry phases (4 atoms): 22 s on 8 vCPUs (AMD EPYC).", "r²SCAN single points in our DFT code, with a search for lower electronic states (216 atoms): 1,898 s on 16 vCPUs (Intel Xeon).", "PBEsol relaxation of the unit cell in our DFT code, with starts or steps proposed by the learned potential PET-MAD, and its Berry phases (4 atoms): 20 s on 8 vCPUs (AMD EPYC).", "PBEsol single points in our DFT code, with a search for lower electronic states (216 atoms): 609 s on 16 vCPUs (AMD EPYC).", "LDA relaxation of the unit cell in our DFT code, with starts or steps proposed by the learned potential PET-MAD, and its Berry phases (4 atoms): 17 s on 8 vCPUs (AMD EPYC).", "LDA single points in our DFT code, with a search for lower electronic states (216 atoms): 399 s on 16 vCPUs (AMD EPYC).", "HSE06 relaxation of the unit cell in our DFT code, with starts or steps proposed by the learned potential PET-MAD (4 atoms): 19 s on 8 vCPUs (AMD EPYC).", "HSE06 single points in our DFT code, with a search for lower electronic states (216 atoms): 17,666 s on 16 vCPUs (Intel Xeon)."]}